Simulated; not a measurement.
{"formula": "Ca3IrO6", "space_group": "R-3", "property": "relaxed structure and formation energy", "method": {"name": "r²SCAN", "program": "dft", "known_error": "On oxides and halides in our tests, it missed measured formation enthalpies by 0.07 eV per atom and volumes by 1% on average. Its competing phases and elements may have used one too. Put on one zero, their energies agreed within 0.13 meV per atom in nine of ten, but about one magnetic run in fifty ended in another state."}, "notes": ["A learned potential took the relaxation's first steps, and DFT finished it. No distortion of lower symmetry was looked for, except any that an order of spins or orbitals brings, so the crystal may be unstable against one.", "The values with spin–orbit coupling rest on a further run, with no atom moved and the spins started along c. All the others leave it out.", "The hull is built from a list of measured and predicted phases of these elements, in the same method. Most of those were relaxed by a learned potential and then loosely by DFT, which in a few left the potential's cell as it was.", "In our tests the cohesive energies of 22 transition metals missed by 0.4 eV per atom on average, and a compound carries its elements' errors in proportion.", "A label such as Ir1 counts that element's sites, in the structure's order.", "The formation energy is relative to fcc Ca, fcc Ir and O₂ molecules.", "With spin–orbit coupling a gap in r²SCAN is usually too narrow, so it needn't be nearer the real one than the gap without.", "The magnetic orders were compared without spin–orbit coupling, which is strong on Ir, and can change which is lowest.", "r²SCAN can choose the wrong magnetic order, or give one to a crystal that really has none."], "caution": "Some of these results are doubtful; see the notes after them.", "structure": {"cell": {"a": 9.363, "c": 10.912}, "sites": [["Ca", "18f", 0.042, 0.2697, 0.204], ["Ir", "3a", 0, 0, 0], ["Ir", "3b", 0, 0, 0.5], ["O", "18f", 0.027, 0.1786, 0.8956], ["O", "18f", 0.027, 0.1861, 0.4034]], "relaxed_in": "r²SCAN", "before_relaxation": {"source": "a calculated one from the Open Quantum Materials Database", "space_group": "R-3", "cell": {"a": 9.361, "c": 10.897}, "sites": [["Ca", "18f", 0.0424, 0.2697, 0.2036], ["Ir", "3a", 0, 0, 0], ["Ir", "3b", 0, 0, 0.5], ["O", "18f", 0.0273, 0.1804, 0.8945], ["O", "18f", 0.0266, 0.1877, 0.4025]]}}, "values": {"formation_energy_eV_per_atom": -2.364, "energy_above_hull_meV_per_atom": 0, "cohesive_energy_eV_per_atom": 5.41, "band_gap_eV": 1.04, "gap_is_direct": false, "least_direct_gap_eV": 1.05, "density_g_per_cm3": 4.91, "volume_Å3_per_atom": 13.81, "magnetic_order": "ferrimagnetic", "kind_of_order_is_decided_in_this_method": true, "net_moment_μB_per_formula_unit": 0.0, "formation_energy_with_spin_orbit_eV_per_atom": -2.373, "band_gap_with_spin_orbit_eV": 0.85, "dimensions_of_bonding": 3, "is_polar": false, "nearest_neighbours_Å": {"Ir–O": 1.93, "Ca–O": 2.29}, "neighbours": {"Ca": "6 O at 2.29 to 2.42 Å", "Ir1": "6 O at 1.93 Å [IrO₆ octahedron]", "Ir2": "6 O at 1.94 Å [IrO₆ octahedron, angles 87 to 93°]", "O1": "1 Ir at 1.93 Å and 3 Ca (1 at 2.30, 1 at 2.34 and 1 at 2.35 Å)", "O2": "1 Ir at 1.94 Å and 3 Ca (1 at 2.29, 1 at 2.36 and 1 at 2.42 Å)"}, "shortest_distances_of_other_pairs_Å": {"Ca–Ir": 3.24, "Ca–Ca": 3.43}, "lowest_mixture_of_other_formulas": [{"formula": "Ca2IrO5", "space_group": "P2_1/c", "share_of_atoms": 0.8, "formation_energy_eV_per_atom": -2.091, "structure_is_by_analogy": true}, {"formula": "CaO", "space_group": "Fm-3m", "share_of_atoms": 0.2, "formation_energy_eV_per_atom": -3.219, "structure_is_from": "the Materials Project"}], "energy_above_that_mixture_meV_per_atom": -48}, "notes_on_the_results": {"notes": ["Through its 6 O, Ca shares edges with 4 Ca and 2 Ir, and corners with 4 Ca (Ca–O–Ca 113 to 121°) and 2 Ir. Through its 6 O, each Ir shares edges with 6 Ca, and corners with 6 Ca.", "Another structure of this formula, one from our own calculations in space group P2_1/c, lies 2 meV per atom above the crystal, which counts as a tie, and its volume is about 8% smaller.", "The relaxed crystal is itself among the listed phases, one from OQMD.", "Its opposed Ir moments are equal, as in an antiferromagnet, and it counts as ferrimagnetic only because no symmetry relates their sites.", "The band gap is indirect, from the zone-boundary point k = (0.5, 0, 0.5) to the zone-boundary point k = (0, 1, 0.5). Both edges of the gap belong to the spin of the negative moments. The least direct gap within one spin lies at the zone-boundary point k = (0.5, 0, 0.5). Here k is in the reciprocal axes of the conventional cell.", "Without a U, the gap in r²SCAN of a compound with moments on an open d shell can be several times too narrow."]}, "run_times": {"relaxation_and_ground_state": ["The learned potential PET-MAD, first guess at the structure, which DFT may not use (20 atoms): 14 s on 4 vCPUs (AMD EPYC).", "r²SCAN single point, 2 runs (20 atoms): 6 s (81 k-points, light settings) and 9 s (54 k-points, spin-polarised) on 4 vCPUs (AMD EPYC).", "r²SCAN single point, 13 runs (spin-polarised): from 4 s (20 atoms, 81 k-points, light settings) to 45 s (80 atoms, 32 k-points, light settings) on 16 vCPUs (AMD EPYC), summing to 2.6 min.", "r²SCAN relaxation (20 atoms, 81 k-points, spin-polarised, 5 steps): 9 s on 16 vCPUs (AMD EPYC).", "r²SCAN single point with band energies, 2 runs (20 atoms, 128 k-points, spin-polarised): 11 s (bands at 54 k-points) and 12 s (bands at 55 k-points) on 16 vCPUs (AMD EPYC).", "r²SCAN single point with band energies (20 atoms, 3×3×3 k-mesh, bands at 9 k-points, spin-polarised): 13 s on 4 vCPUs (AMD EPYC).", "r²SCAN+SOC single point with band energies, 2 runs (20 atoms, 3×3×3 k-mesh): 38 s (bands at 9 k-points) and 3.8 min (with a search for the band edges over many further k-points) on 16 vCPUs (AMD EPYC).", "Together these used 2.1 vCPU-hours."]}}